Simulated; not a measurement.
{"formula": "Na2Pb3PaSe6", "space_group": "C2/m", "property": "effective masses", "method": {"name": "r²SCAN+rVV10 without spin–orbit coupling or phonons, as the bare bands' conductivity masses, averaged over each edge's carriers at 300 K", "program": "The DFT code and BoltzTraP2 26.3.1", "known_error": "We have no test on magnets or on bands as narrow as its holes', whose masses depend strongly on the functional, and whose real carriers often hop as small polarons."}, "notes": ["A carrier's mass is the harmonic mean over directions.", "The distance to the next band is the least at one k-point, among the states within 0.1 eV of the edge.", "A density-of-states mass is that of one band with both spins which would hold as many carriers.", "The moments are held in their order, which a real crystal may have lost at 300 K. Another order, even of nearly the same energy, can halve or double a heavy mass.", "Values are capped at 50 mₑ. A heavier mass is only rough, and the interpolation's noise can make it far too light.", "In reality an actinide's 5f bands are much changed by spin–orbit coupling and by correlation, which are left out, so the figures for any edge that is made of them are only a rough guide.", "Coordinates of k are in the reciprocal axes of the conventional cell.", "The remaining notes are on the crystal's structure and ground state.", "Few compounds of Pa have been made, so a missing competing phase is likelier than usual.", "A partly filled 5f shell has several states in r²SCAN, and a calculation can end in one that is up to 0.1 eV per atom above the lowest, with another gap and another ranking of the magnetic orders.", "r²SCAN puts the filled 5f levels of protactinium too high and the empty ones too low, so the real gap may be much wider than r²SCAN's.", "The ground state's two gaps alone don't show whether spin–orbit coupling has inverted the bands.", "With spin–orbit coupling a gap in r²SCAN+rVV10 is usually too narrow, unless the bands are inverted, so it needn't be nearer the real one than the gap without.", "r²SCAN+rVV10 can choose the wrong magnetic order, or give one to a crystal that really has none."], "caution": "Some of these results are doubtful; see the notes after them.", "structure": {"cell": {"a": 7.378, "b": 12.741, "c": 7.456, "beta": 108.88}, "sites": [["Na", "4g", 0, 0.1673, 0], ["Pb", "2c", 0, 0, 0.5], ["Pb", "4h", 0, 0.3341, 0.5], ["Pa", "2b", 0, 0.5, 0], ["Se", "4i", 0.2635, 0, 0.2442], ["Se", "8j", 0.2375, 0.3417, 0.2335]], "relaxed_in": "r²SCAN+rVV10", "starting_structure": "a calculated one from the Alexandria database"}, "values": {"electron_mass_mₑ": 2.5, "electron_masses_by_direction_mₑ": {"at 6° from [10−1]": 1.2, "at 6° from [101]": 3.8, "along b": 12}, "electron_density_of_states_mass_mₑ": 3.1, "effective_density_of_conduction_states_at_300_K_per_cm3": 1.4e+20, "conduction_bottom_at": "near k = (0.45, 0.03, −0.57)", "distance_to_the_next_conduction_band_of_its_spin_eV": 0.02, "distance_to_the_conduction_bottom_of_the_other_spin_eV": 0.2, "hole_mass_mₑ": "over 50", "hole_masses_by_direction_mₑ": {"at 16° from the normal to the bc plane": "over 50", "along b": "over 50", "at 16° from c": "over 50"}, "hole_density_of_states_mass_mₑ": 16, "effective_density_of_valence_states_at_300_K_per_cm3": 1.6e+21, "valence_top_at": "zone-boundary point k = (0, 0, 0.5)", "distance_to_the_next_valence_band_of_its_spin_eV": 1.11, "distance_to_the_valence_top_of_the_other_spin_eV": 1.02}, "ground_state": {"method": "r²SCAN+rVV10", "program": "dft", "energy_above_hull_meV_per_atom": 11, "magnetic_order": "ferromagnetic", "kind_of_order_is_decided_in_this_method": false}, "notes_on_the_results": {"notes": ["Spin–orbit coupling, which is left out, takes much of r²SCAN+rVV10's gap, so the real masses may be far from these, and even several times lighter.", "Holes, whose edge lies at the zone-boundary point k = (0, 0, 0.5): 120 mₑ at 16° from the normal to the bc plane, 250 along b and 320 at 16° from c, with a harmonic mean of 190. Their density-of-states mass, that of one band with both spins which would hold as many carriers as all their valleys do, is 16.1 mₑ. At the edge's own wavevector, the next band of its spin lies 1.11 eV lower. Among the states within 0.1 eV of the edge, that vertical distance is no smaller. The other spin's edge lies about 1.02 eV lower.", "HSE06 puts the conduction bottom at zone-boundary point k = (0, 0, 0.5), so the electrons' masses may differ from these.", "The gap of these bands, 0.85 eV, is well under HSE06's, 2.24, so their edges may be other states than the real ones, or have other shapes.", "The remaining notes are on the crystal's structure and ground state.", "The ground state's moments on protactinium are the spins alone, without the orbital moments that spin–orbit coupling brings. The real moments on protactinium, and their order, may be quite different, or they may vanish.", "The magnetic order is undecided, since the lowest states are too close to rank with confidence. The spins lie 7.4 Å or more apart and hardly couple, so they would be paramagnetic at all but the lowest temperatures.", "The gap depends on the order: in r²SCAN+rVV10 and on the same k-points, another state, with opposed spins and no net moment, has a gap that is 0.11 eV wider."]}, "run_times": {"this_property": ["r²SCAN+rVV10 single point with band energies, 6 runs (12 atoms, 120 k-points, spin-polarised): from 26 s (bands at 1 k-point) to 2.0 min (bands at 320 k-points) on 16 vCPUs (Intel Xeon), summing to 7.9 min.", "BoltzTraP2, band interpolation and Boltzmann transport (12 atoms, 8 bands, 568 irreducible k-points): 9 s on 4 vCPUs (Intel Xeon).", "Together these used 2.1 vCPU-hours."]}}